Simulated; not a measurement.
{"formula": "Ni6Cu5Sb", "space_group": "P2/m", "property": "relaxed structure and formation energy", "method": {"name": "r²SCAN", "program": "dft", "known_error": "On alloys and other crystals with few anions or none in our tests, it missed measured formation enthalpies by 0.05 eV per atom and volumes by 1.5% on average. Its competing phases and elements may have used any of our builds. Put on one zero, their energies agreed within 0.13 meV per atom in nine of ten, but about one magnetic run in fifty ended in another state."}, "notes": ["A learned potential took the relaxation's first steps, and DFT finished it. No distortion of lower symmetry was looked for, except any that an order of spins or orbitals brings, so the crystal may be unstable against one.", "The values with spin–orbit coupling rest on a further run, with no atom moved. All the others leave it out.", "The hull is built from a list of measured and predicted phases of these elements, in the same method. Most of those were relaxed by a learned potential and then loosely by DFT, which in a few left the potential's cell as it was.", "In our tests the cohesive energies of 22 transition metals missed by 0.4 eV per atom on average, and a compound carries its elements' errors in proportion.", "The states at the Fermi level are averaged over about 0.1 eV.", "A label such as Ni1 counts that element's sites, in the structure's order.", "The formation energy is relative to ferromagnetic fcc Ni, fcc Cu and rhombohedral Sb.", "Our list of phases has no other structure of this formula, so none was compared."], "values": {"formation_energy_eV_per_atom": 0.019, "energy_above_hull_meV_per_atom": 61, "cohesive_energy_eV_per_atom": 4.14, "band_gap_eV": 0.0, "states_at_fermi_level_per_eV_per_atom": 0.5, "unenhanced_sommerfeld_coefficient_mJ_per_K2_per_mol_of_atoms": 1.17, "density_g_per_cm3": 9.47, "volume_Å3_per_atom": 11.56, "magnetic_order": "none", "formation_energy_with_spin_orbit_eV_per_atom": 0.02, "band_gap_with_spin_orbit_eV": 0.0, "states_at_fermi_level_with_spin_orbit_per_eV_per_atom": 0.5, "dimensions_of_bonding": 3, "is_polar": false, "nearest_neighbours_Å": {"Ni–Cu": 2.46, "Ni–Sb": 2.53}, "neighbours": {"Ni1": "6 Cu (4 at 2.48 and 2 at 2.57 Å), 2 Sb at 2.53 Å and 4 Ni (1 at 2.54, 2 at 2.67 and 1 at 2.72 Å) [cuboctahedron]", "Ni2": "7 Cu at 2.46 to 2.53 Å, 1 Sb at 2.53 Å and 4 Ni at 2.54 to 2.69 Å [cuboctahedron]", "Cu1": "8 Ni (4 at 2.48 and 4 at 2.50 Å), 2 Sb at 2.63 Å and 2 Cu at 2.66 Å [cuboctahedron]", "Cu2": "8 Ni (2 at 2.47, 4 at 2.48 and 2 at 2.49 Å) and 4 Cu (1 at 2.57, 2 at 2.63 and 1 at 2.66 Å) [cuboctahedron]", "Cu3": "8 Ni at 2.46 to 2.57 Å, 3 Cu (1 at 2.47 and 2 at 2.63 Å) and 1 Sb at 2.71 Å [cuboctahedron]", "Sb": "8 Ni at 2.53 Å and 4 Cu (2 at 2.63 and 2 at 2.71 Å) [cuboctahedron]"}, "lowest_mixture_of_other_formulas": [{"formula": "Cu", "share_of_atoms": 0.417}, {"formula": "Ni", "share_of_atoms": 0.417}, {"formula": "NiSb", "space_group": "P6_3/mmc", "share_of_atoms": 0.167, "formation_energy_eV_per_atom": -0.255, "structure_is_from": "the Materials Project"}], "energy_above_that_mixture_meV_per_atom": 61}, "structure": {"cell": {"a": 4.254, "b": 5.266, "c": 6.226, "beta": 95.69}, "sites": [["Ni", "2i", 0, 0.2414, 0], ["Ni", "4o", 0.3404, 0.2442, 0.662], ["Cu", "1d", 0.5, 0, 0], ["Cu", "2m", 0.1584, 0, 0.3347], ["Cu", "2n", 0.1562, 0.5, 0.3432], ["Sb", "1e", 0.5, 0.5, 0]], "relaxed_in": "r²SCAN", "before_relaxation": {"source": "a calculated one from the Alexandria database", "space_group": "P2/m", "cell": {"a": 4.341, "b": 5.279, "c": 6.306, "beta": 94.28}, "sites": [["Ni", "2i", 0, 0.2424, 0], ["Ni", "4o", 0.3394, 0.2449, 0.6627], ["Cu", "1d", 0.5, 0, 0], ["Cu", "2m", 0.16, 0, 0.3347], ["Cu", "2n", 0.157, 0.5, 0.3434], ["Sb", "1e", 0.5, 0.5, 0]]}}, "notes_on_the_results": {"notes": ["No lower state came from starting with parallel or opposed spins."]}, "run_times": {"relaxation_and_ground_state": ["The learned potential PET-OMat, first guess at the structure, which DFT may not use (12 atoms): 9 s on 4 vCPUs (AMD EPYC).", "r²SCAN single point, 3 runs (12 atoms): from 15 s (240 k-points, light settings) to 33 s (72 k-points, spin-polarised) on 4 vCPUs (Intel Xeon), summing to 72 s.", "r²SCAN single point, 9 runs: from 7 s (12 atoms, 240 k-points, spin-polarised, light settings) to 49 s (24 atoms, 120 k-points, spin-polarised, light settings) on 16 vCPUs, summing to 2.4 min.", "r²SCAN relaxation (12 atoms, 280 k-points, 6 steps): 26 s on 16 vCPUs (Intel Xeon).", "r²SCAN single point with band energies (12 atoms, 324 k-points, bands at 465 k-points): 17 s on 16 vCPUs (AMD EPYC).", "r²SCAN single point with density of states (12 atoms, 126 k-points, 1,008-point k-mesh for the density of states): 12 s on 16 vCPUs (Intel Xeon).", "r²SCAN+SOC single point with density of states (12 atoms, 126 k-points, 1,008-point k-mesh for the density of states): 82 s on 16 vCPUs (Intel Xeon).", "Together these used 80 vCPU-minutes."]}}